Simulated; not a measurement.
{"formula": "Cr2NbSe6", "space_group": "C2/m", "property": "relaxed structure and formation energy", "method": {"name": "r²SCAN+rVV10", "program": "dft", "known_error": "On layered crystals in our tests, it missed measured formation enthalpies by 0.08 eV per atom and volumes by 1.9% on average. Its competing phases and elements may have used any of our builds. Put on one zero, their energies agreed within 0.13 meV per atom in nine of ten, but about one magnetic run in fifty ended in another state."}, "notes": ["A learned potential took the relaxation's first steps, and DFT finished it. No distortion of lower symmetry was looked for, except any that an order of spins or orbitals brings, so the crystal may be unstable against one.", "The hull is built from a list of measured and predicted phases of these elements, in the same method. Most of those were relaxed by a learned potential and then loosely by DFT, which in a few left the potential's cell as it was.", "In our tests the cohesive energies of 22 transition metals missed by 0.4 eV per atom on average, and a compound carries its elements' errors in proportion.", "The states at the Fermi level are averaged over about 0.1 eV.", "A label such as Se1 counts that element's sites, in the structure's order.", "The formation energy is relative to antiferromagnetic bcc Cr, bcc Nb and trigonal Se.", "Our list of phases has no other structure of this formula, so none was compared.", "Without a U, r²SCAN+rVV10 can turn an insulating sulfide or selenide with moments into a metal, as r²SCAN did GaV₄S₈ in our tests, though most such metals had no gap in HSE06 either.", "r²SCAN+rVV10 can give a metal moments that are too large, or that the real one lacks, and can choose the wrong order."], "values": {"formation_energy_eV_per_atom": -0.77, "energy_above_hull_meV_per_atom": 49, "cohesive_energy_eV_per_atom": 4.16, "band_gap_eV": 0.0, "states_at_fermi_level_per_eV_per_atom": 0.34, "unenhanced_sommerfeld_coefficient_mJ_per_K2_per_mol_of_atoms": 0.81, "density_g_per_cm3": 5.66, "volume_Å3_per_atom": 21.88, "magnetic_order": "ferromagnetic", "kind_of_order_is_decided_in_this_method": true, "net_moment_μB_per_formula_unit": 5.26, "dimensions_of_bonding": 2, "is_polar": false, "nearest_neighbours_Å": {"Cr–Se": 2.49, "Nb–Se": 2.56}, "neighbours": {"Cr": "6 Se at 2.49 to 2.52 Å [CrSe₆ octahedron, angles 87 to 96°]", "Nb": "6 Se (2 at 2.56 and 4 at 2.59 Å) [NbSe₆ octahedron, angles 86 to 94°]", "Se1": "2 Cr at 2.51 Å and 1 Nb at 2.56 Å", "Se2": "3 Cr (1 at 2.49 and 2 at 2.50 Å)", "Se3": "1 Cr at 2.52 Å and 2 Nb at 2.59 Å"}, "shortest_distances_of_other_pairs_Å": {"Cr–Nb": 3.45, "Cr–Cr": 3.53, "Nb–Nb": 3.53}, "lowest_mixture_of_other_formulas": [{"formula": "Cr2Se3", "space_group": "R-3", "share_of_atoms": 0.556, "formation_energy_eV_per_atom": -0.834, "structure_is_from": "the Materials Project"}, {"formula": "NbSe3", "space_group": "P2_1/m", "share_of_atoms": 0.444, "formation_energy_eV_per_atom": -0.801, "structure_is_from": "the Materials Project"}], "energy_above_that_mixture_meV_per_atom": 49}, "structure": {"cell": {"a": 15.807, "b": 3.526, "c": 7.413, "beta": 107.62}, "sites": [["Cr", "4i", 0.3364, 0, 0.6732], ["Nb", "2a", 0, 0, 0], ["Se", "4i", 0.1698, 0, 0.0893], ["Se", "4i", 0.1708, 0, 0.5698], ["Se", "4i", 0.4975, 0, 0.2545]], "relaxed_in": "r²SCAN+rVV10", "before_relaxation": {"source": "a calculated one from the Alexandria database", "space_group": "C2/m", "cell": {"a": 16.509, "b": 3.495, "c": 8.121, "beta": 113.14}, "sites": [["Cr", "4i", 0.3389, 0, 0.6789], ["Nb", "2a", 0, 0, 0], ["Se", "4i", 0.1701, 0, 0.1086], ["Se", "4i", 0.1732, 0, 0.551], ["Se", "4i", 0.499, 0, 0.2394]]}}, "notes_on_the_results": {"notes": ["Through its 6 Se, Cr shares edges with 4 Cr and 2 Nb. Through its 6 Se, Nb shares edges with 4 Cr and 2 Nb.", "The strongest bonds, judged by their lengths, form layers, and the shortest contact between those is Se–Se at 3.62 Å."]}, "run_times": {"relaxation_and_ground_state": ["The learned potential PET-OMat, first guess at the structure, which DFT may not use (9 atoms): 11 s on 4 vCPUs (AMD EPYC).", "r²SCAN+rVV10 single point, 2 runs (9 atoms): 12 s (160 k-points, light settings) and 17 s (60 k-points, spin-polarised) on 4 vCPUs (AMD EPYC).", "r²SCAN+rVV10 single point, 21 runs (spin-polarised, light settings): from 9 s (9 atoms, 160 k-points) to 40 s (36 atoms, 60 k-points) on 16 vCPUs, summing to 5.4 min.", "r²SCAN+rVV10 relaxation, 8 runs (spin-polarised): from 15 s (9 atoms, 192 k-points, 6 steps) to 83 s (9 atoms, 600 k-points, 4 steps) on 16 vCPUs (AMD EPYC), summing to 6.3 min.", "r²SCAN+rVV10 single point with band energies (9 atoms, 600 k-points, bands at 386 k-points, spin-polarised): 56 s on 16 vCPUs (AMD EPYC).", "Together these used 3.4 vCPU-hours."]}}